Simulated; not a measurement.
{"formula": "GePN3", "space_group": "P2_1", "property": "refractive index and optical absorption", "method": {"name": "r²SCAN by independent particles, moved to HSE06's gap, without excitons, local fields, phonons or spin–orbit coupling", "program": "dft", "known_error": "In our tests on 54 crystals with direct gaps over 1.2 eV, it missed the refractive index measured below the gap by 3% on average, while Abbe numbers were about a quarter too high, and absorption near the edge was often only half the measured."}, "notes": ["Coordinates of k are in the reciprocal axes of the conventional cell.", "The remaining notes are on the crystal's structure and ground state.", "The gap in r²SCAN is typically 20 to 30% too narrow, by our tests."], "structure": {"cell": {"a": 5.356, "b": 4.762, "c": 5.384, "beta": 119.51}, "sites": [["Ge", "2a", 0.1813, 0, 0.1927], ["P", "2a", 0.4927, 0.511, 0.1578], ["N", "2a", 0.1746, 0.633, 0.0823], ["N", "2a", 0.2664, 0.0923, 0.5392], ["N", "2a", 0.4295, 0.1683, 0.0763]], "relaxed_in": "r²SCAN", "starting_structure": "a calculated one, made by putting other elements into a structure from the Materials Project or the Crystallography Open Database and relaxing it with the learned potential PET-OMat"}, "values": {"refractive_index_at_long_wavelengths": 2.03, "electronic_permittivity": 4.1, "refractive_index_at_589_nm": 2.06, "refractive_index_at_589_nm_by_polarisation": {"along a": 2.02, "along b": 2.03, "perpendicular to the ab plane": 2.13}, "birefringence_at_long_wavelengths": 0.095, "birefringence_at_589_nm": 0.107, "abbe_number": 40, "onset_of_direct_absorption_at_1_per_μm_eV": 5.53, "onset_above_band_gap_eV": 0.05, "onset_of_direct_absorption_at_10_per_μm_eV": 5.96, "direct_absorption_at_589_nm_per_μm": 0, "efficiency_of_an_ideal_solar_cell_0.5_μm_thick_by_direct_absorption_percent": 0.0}, "ground_state": {"method": "r²SCAN", "program": "dft", "energy_above_hull_meV_per_atom": 24, "magnetic_order": "none"}, "notes_on_the_results": {"notes": ["Every transition is moved up by 0.95 eV, which makes the least direct gap 5.52 eV, as in HSE06. The band gap in HSE06 is 5.49 eV, and without phonons nothing is absorbed between the two.", "The transition across r²SCAN's least direct gap, at a point near k = (0.1, 0.44, −0.15), is weak: its Kane energy 2|p|²/m is 0.35 eV, as a mean over polarisations. The first transition at that point whose mean Kane energy is 1 eV or more lies 0.13 eV higher.", "Some polarisation reaches 1 per μm at 5.52 eV, and at 5.64 eV all of them do, a spread of 0.12 eV. The first polarisation lies nearly perpendicular to the ab plane and the last at 5° from a, 88° apart.", "Up to 13 eV, the mean ε₂, smoothed, has peaks of 4.6 at 6.9 eV, 4.7 at 7.7 eV, 5.2 at 10.1 eV and 5.7 at 11.3 eV.", "The onsets share the error of HSE06's gap. In our tests on crystals other than halides to which it gave 4 to 6 eV, HSE06 missed 14 measured band gaps by 0.4 eV on average, nearly always too narrow, and 28 edges of absorption by as much, either way."]}, "run_times": {"this_property": ["HSE06 single point with band energies (10 atoms, 48 k-points, bands at 7 k-points): 15 s on 16 vCPUs (AMD EPYC).", "r²SCAN single point with independent-particle optics, 2 runs (10 atoms, 120 k-points): 19 s (1 k-point for the optics, 19 empty bands) and 2.7 min (28 empty bands) on 4 vCPUs (AMD EPYC).", "Together these used 16 vCPU-minutes."]}}